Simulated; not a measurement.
{"formula": "ZrN", "space_group": "Fm-3m", "property": "dilute substitutional solute", "of": {"solute": "Mg", "on_the_site_of": "Zr"}, "method": {"name": "r²SCAN supercell, relaxed in a fixed cell and corrected for its strain", "program": "dft", "known_error": "In pure non-magnetic metals, plain r²SCAN missed 22 measured heats of solution by 0.13 eV on average and up to 0.5, 32 changes of volume by 0.6 Å³ and up to 3.8, with transition metals' the worst, and 18 bindings with a vacancy by 0.07 eV and up to 0.2, and all three heats at saturation were 0.3 to 0.7 eV too high; no compound was checked."}, "notes": ["One atom of Mg took the place of one of Zr in a supercell of 54 atoms that repeats every 9.7 Å, and the atoms were relaxed in the fixed cell.", "No site between the atoms was calculated. Each relaxation kept its starting symmetry, so a lower form with less would have been missed. Zero-point motion and the entropy of vibrations are left out.", "In a compound the vacancy that binds most strongly may be a rare one, and the commonest may bind much less, or be repelled.", "The remaining notes are on the crystal's structure and ground state.", "A real form can lie above another if it is made at high pressure or temperature. DFT can also misrank two forms, as r²SCAN puts rutile above anatase, and hcp Co above bcc."], "values": {"replaces": "Zr", "heat_of_solution_from_its_element_eV": -1.53, "chemical_potential_of_the_replaced_atom_for_that_heat_from_its_element_eV": -2.72, "heat_of_solution_at_saturation_eV": 0.2, "change_of_volume_Å3_per_solute_atom": -2.7, "strongest_binding_with_a_neighbouring_vacancy_eV": -0.1, "that_vacancy_is_of": "N"}, "structure": {"cell": {"a": 4.586}, "sites": [["Zr", "4a", 0, 0, 0], ["N", "4b", 0.5, 0.5, 0.5]], "relaxed_in": "r²SCAN", "starting_structure": "a measured one from the Crystallography Open Database"}, "ground_state": {"method": "r²SCAN", "program": "dft", "energy_above_hull_meV_per_atom": 16, "magnetic_order": "none"}, "notes_on_the_results": {"notes": ["Its heat of solution on Zr is −1.53 eV, counted from hcp Mg (space group P6_3/mmc), so dissolving it gives off heat. That is for the growth of the host that favours the solute most, with a chemical potential, counted from the element at 0 K, of −2.72 eV for Zr, in equilibrium with solid Zr₇N₈ from OQMD. At saturation the heat on Zr is 0.20 eV, with chemical potentials, counted from the elements at 0 K, of −1.73 eV for Mg and −2.72 eV for Zr, in equilibrium with solid MgZr₃N₄ from our own calculations. The higher that is, the less dissolves there. The other elements' sites weren't calculated, and may be cheaper.", "Relaxing moves the nearest atoms: 6 N by 0.03 Å inwards on average. By the cell's stress and the host's bulk modulus, each atom of Mg would shrink the crystal by 2.7 Å³, or 23% of a mean atom's volume. No moment was put on the solute.", "Its binding energy with a vacancy of N at 2.29 Å is −0.10 eV, so they repel. There the Mg moves 0.03 Å away from the empty site. With other neighbours it is −0.18 eV for Zr at 3.24 Å. Each is counted from the solute and the vacancy in cells of their own, with every cell corrected for its strain.", "The remaining notes are on the crystal's structure and ground state.", "The crystal lies 16 meV per atom above another structure of this formula, one from our own calculations in space group P6_3/mmc."]}, "run_times": {"this_property": ["Choice of a supercell: 4 s on 16 vCPUs (AMD EPYC).", "r²SCAN single point, 3 runs (2 atoms, 18×18×18 k-mesh): 5 s each on 4 vCPUs (AMD EPYC), summing to 15 s.", "r²SCAN single point, 10 runs: from 12 s (53 atoms, 3×3×3 k-mesh, spin-polarised) to 81 s (53 atoms, 6×6×6 k-mesh) on 16 vCPUs, summing to 5.0 min.", "r²SCAN relaxation in a fixed cell, 10 runs (3×3×3 k-mesh): from 7 s (54 atoms, 4 steps) to 35 s (53 atoms, 6 steps) on 16 vCPUs (AMD EPYC), summing to 2.6 min.", "Together these used 2.1 vCPU-hours.", "Its runs, timed or not, include those on the perfect crystal, but not any shared ones behind its elements' energies and its competing phases."]}}